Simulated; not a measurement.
{"title": "CBr₄(g) → CBr₃* + Br*, at the two atoms of one dimer (bare As and bare As) on AlAs(001)-c(4×4)β", "sort": "dissociative adsorption", "process": "epitaxy on AlAs from the vapour, or its doping, pretreatment or contamination", "equation": "CBr₄(g) → CBr₃* + Br*", "surface": "AlAs(001)-c(4×4)β: blocks of three As dimers on a whole layer of As. It is clean. The site is the two atoms of one dimer (As and As), which are bare. That dimer is the middle one of its block. In the equation, * marks a group on the surface.", "molecules": ["carbon tetrabromide"], "series": [{"series": "dissociative adsorption, as the crystal changes (reaction: CBr₄(g) → CBr₃* + Br*; face: (001)-c(4×4)β; cover of the other sites: none; at the two atoms of one dimer (bare As and bare As))", "what_changes": "the crystal", "here": "AlAs"}, {"series": "dissociative adsorption, as the face changes (reaction: CBr₄(g) → CBr₃* + Br*; crystal: AlAs; cover of the other sites: none)", "what_changes": "the face", "here": "(001)-c(4×4)β, at the two atoms of one dimer (bare As and bare As)"}, {"series": "dissociative adsorption, as the reaction changes (crystal: AlAs; face: (001)-c(4×4)β; cover of the other sites: none; at the two atoms of one dimer (bare As and bare As))", "what_changes": "the reaction", "here": "CBr₄(g) → CBr₃* + Br*"}], "method": {"slab": "The slab has 8 atomic layers, and was built at the bulk's r²SCAN+rVV10 lattice constants. Its lowest two layers are held, as is the underside's ending of H on three dangling bonds in four. The top's reconstruction and cover were chosen, and weren't tested against others. For this record DFT relaxed all but the 28 held atoms of the slab's 74 (Al₂₄As₃₈H₁₂), in a periodic cell of 11.33 by 11.33 Å at 90° (1.28 nm²) that is 30 Å high. Any DFT that went into making the slab beforehand, as for its lattice constants, was done in our DFT code, another plane-wave PAW code.", "dft": "Plane-wave PAW DFT in VASP 6.6.1, with a cutoff of 500 eV, a 2×2 mesh of k-points shifted from Γ by 0.5 and 0.5 of a step, Gaussian smearing of 0.02 eV and a dipole correction. Each gas is one molecule in a box, at the same cutoff. The PAW datasets are VASP's Al, As_d, Br_GW, C_GW_new and H_GW, whose projectors are applied in real space on slabs. Structures were converged on r²SCAN+rVV10's own forces, to 0.03 eV/Å unless a doubt says otherwise, by our optimiser, in which a learned potential only chooses the next point. Each energy is then a single point from a fresh start, with its total moment held at a whole number. Where a closed shell on a slab had orbitals that polarise easily, or a narrow gap, a start with opposed moments was tried too, and a triplet if that won, if the gap was narrow or, in r²SCAN+rVV10, if one atom had filled and empty levels close together. A molecule with a small gap was tried at other total moments. Other methods began from r²SCAN+rVV10's moments, and on a slab kept an open shell's total. The lowest state is given, and that search can miss a lower one. The values in HSE06-D3(BJ), rev-vdW-DF2 and RPBE are such single points on r²SCAN+rVV10's structures, and not those methods' own minima or saddles. RPBE has no dispersion term, so can put a state that dispersion binds, as it does a large adsorbed molecule, far too high. Short launches in RPBE start each run, seed its spins, and print the charges of r²SCAN+rVV10's orbitals, which they then hold still. Their energies and forces, of which VASP can warn, aren't used.", "search": "Paths were searched with the potential PET-MAD (PET-MAD-S 1.6, learned from r²SCAN without spin), with D3(BJ) added. From 2 choices of reacting atoms it relaxed 282 poses with the bonds half made, tried to climb from 0 of them to saddles, and drove the bonds from 78 other starts, and found 1 path. One of the lowest paths was then tried in DFT. A path, or another reaction altogether, may exist.", "zero_point_terms": "They are harmonic, from the vibrations of 11 atoms at and around the reacting bonds, with all the others held. Each is for r²SCAN+rVV10's own states, and needn't suit a method whose value is between others. DFT's are from central differences of 0.03 Å, which soften the turning of an X–H, so that a free H₂'s or HF's reads up to about 200i cm⁻¹. "}, "known_errors": ["This sort of step missed our check against measurements. Against 3 measured activation energies of hydrides' and HCl's sticking on Si(001) and Ge(001), with zero-point terms added and the lowest of our mechanisms for each, r²SCAN+rVV10 was off by 0.33 eV on average (98% of their mean size), and too low in each. On the same structures the error was 0.26 eV (77%) in HSE06-D3(BJ), 0.21 eV (62%) in rev-vdW-DF2, 0.19 eV (57%) in RPBE. An apparent activation energy of sticking is only a rough measure of the saddle's energy from the gas. These checks, and any counts of repeated searches, are from calculations in our DFT code, another code. On our DFT code's structures for 81 cases, VASP's barriers and energies differed from that code's by a mean 0.016 eV in r²SCAN+rVV10 (1.4% of their mean size), by 0.009 eV or less in HSE06-D3(BJ) and RPBE (under 1%), and by 0.031 eV in rev-vdW-DF2 (3%). In the 38 quickest of 64 cases that were repeated whole, r²SCAN+rVV10's values differed by a median 0.013 eV (1%). But three of those searches ended with another path or site, and had values up to fourfold, or 1.5 eV, apart.", "In 94 random steps of this kind, a second search with two to four times the tries found a path more than 0.1 eV lower, or one with no barrier, in 6, where barriers averaged 1.0 eV. Six slower ones hadn't ended, and neither search can find a mechanism that wasn't among its routes.", "In our DFT code, a finer k-mesh moved barriers and reaction energies by under 0.01 eV on average (under 1%), and by 0.17 eV at most.", "Energies are electronic ones, extrapolated to no smearing, with no zero-point, thermal or entropy terms and no spin–orbit coupling. They hold for this slab and coverage, and the slab's size wasn't varied for this case."], "reacting_bonds": {"where_the_product's_search_began": "CBr₃ goes to a surface As atom and Br to the other", "bonds_to_form": ["C75–As4", "Br76–As6"], "bonds_to_break": ["C75–Br76"], "bonds_free_to_break_or_stay": ["As4–As6"]}, "outcome": "No path for this step was found, so the barrier is unknown. One search ended thus: “It reacted in another way first.” The product is the lowest that a separate search with the potential found, relaxed by DFT.", "values": [{"quantity": "barrier", "definition": "No path was found.", "eV": null}, {"quantity": "adsorption energy", "definition": "The energy of the adsorbed complex less that of the reactants apart. It's negative where the gas binds, before it reacts. Only places near the reacting sites were searched.", "eV": {"r²SCAN+rVV10": -0.61, "HSE06-D3(BJ)": -0.81, "rev-vdW-DF2": -0.61, "RPBE": 0.18}, "agreement": "The slab's 3 methods with dispersion agree on the sign, and span 0.20 eV, or 33% of r²SCAN+rVV10's value. RPBE, without dispersion, has the opposite sign to r²SCAN+rVV10.", "zero_point_term_to_add_eV": {"r²SCAN+rVV10": 0.0}}, {"quantity": "reaction energy", "definition": "The energy of the surface after the step less that of the reactants apart. It's negative where the step releases energy.", "eV": {"r²SCAN+rVV10": -1.18, "HSE06-D3(BJ)": -1.52, "rev-vdW-DF2": -1.13, "RPBE": 0.11}, "agreement": "The slab's 3 methods with dispersion agree on the sign, and span 0.39 eV, or 33% of r²SCAN+rVV10's value. RPBE, without dispersion, has the opposite sign to r²SCAN+rVV10.", "zero_point_term_to_add_eV": {"r²SCAN+rVV10": 0.0}}], "notes": ["HSE06-D3(BJ)'s exact exchange is on VASP's coarser grid (PRECFOCK = Fast). "], "states": {"about": "All of these are r²SCAN+rVV10's, unless a key names another method. An atom's number is its place in the cell, and a bonded neighbour is any atom within about 1.3 times the sum of the covalent radii, which at a saddle can be a mere contact. Energies count from the surface before the step, with any arriving gas far away. A slab's gap and edges are those of the whole thin slab at its k-points, surface states and underside included, so they aren't the material's own. Those points omit Γ, so they can overstate even the slab's gap, and serve only to compare states. Where a molecule has no bound empty level, its LUMO is a state of its box. The dipole is the whole cell's, and is positive where its positive end is on top. Bader's charges are left out where their basins were doubtful, and on a slab with covalent bonds between like atoms, where their signs can mislead. Hirshfeld's are on another scale, and are usually several times smaller. ", "in_order": [{"state": "the surface before the step", "is": "a minimum", "lengths_Å": {"As4–As6": 2.57}, "bonded_neighbours_Å": {"As4": "As10 2.50, As11 2.50, As6 2.57", "As6": "As14 2.50, As12 2.50, As4 2.57"}, "hirshfeld_charges_e": {"As4": 0.07, "As6": 0.07}, "gap_eV": {"r²SCAN+rVV10": 1.18, "HSE06-D3(BJ)": 1.64}, "band_edges_from_the_vacuum_eV": {"r²SCAN+rVV10": {"highest_filled": -5.33, "lowest_empty": -4.15}, "HSE06-D3(BJ)": {"highest_filled": -5.55, "lowest_empty": -3.92}}, "dipole_e_Å": -0.37}, {"state": "the arriving gas", "is": "a molecule of CBr₄", "lengths_Å": {"C75–Br76": 1.94}, "bonded_neighbours_Å": {"C75": "Br77 1.94, Br76 1.94, Br78 1.94, Br79 1.94", "Br76": "C75 1.94"}, "hirshfeld_charges_e": {"C75": 0.04, "Br76": -0.01}, "homo_lumo_gap_eV": {"r²SCAN+rVV10": 3.76, "HSE06-D3(BJ)": 4.82}}, {"state": "the adsorbed complex", "is": "a minimum off the path, the lowest that was found with the gas whole, which may lie at another site", "energy_eV": -0.61, "lengths_Å": {"C75–Br76": 1.95, "Br78–As13": 3.15, "Br79–As1": 3.64}, "bonded_neighbours_Å": {"As1": "As7 2.47, As14 2.50, As5 2.60", "As13": "Al21 2.45, Al15 2.46, As5 2.46", "C75": "Br77 1.94, Br76 1.95, Br79 1.96, Br78 1.98", "Br76": "C75 1.95", "Br78": "C75 1.98", "Br79": "C75 1.96"}, "hirshfeld_charges_e": {"As1": 0.05, "As13": -0.16, "C75": 0.03, "Br76": -0.01, "Br78": -0.01, "Br79": -0.01}, "gap_eV": {"r²SCAN+rVV10": 1.2, "HSE06-D3(BJ)": 1.66}, "dipole_e_Å": -0.45}, {"state": "the surface after the step", "is": "a minimum", "energy_eV": -1.18, "lengths_Å": {"C75–As4": 2.02, "Br76–As6": 2.39, "C75–Br76": 6.33, "As4–As6": 3.04}, "bonded_neighbours_Å": {"As4": "C75 2.02, As10 2.48, As11 2.48, As6 3.04", "As6": "Br76 2.39, As12 2.53, As14 2.53, As4 3.04", "C75": "Br77 1.94, Br78 1.94, Br79 1.96, As4 2.02", "Br76": "As6 2.39"}, "hirshfeld_charges_e": {"As4": 0.1, "As6": 0.15, "C75": -0.03, "Br76": -0.11}, "gap_eV": {"r²SCAN+rVV10": 1.14, "HSE06-D3(BJ)": 1.61}, "band_edges_from_the_vacuum_eV": {"r²SCAN+rVV10": {"highest_filled": -5.33, "lowest_empty": -4.19}, "HSE06-D3(BJ)": {"highest_filled": -5.57, "lowest_empty": -3.96}}, "dipole_e_Å": -0.37}]}, "structures": {"about": "Positions in Å of the reacting groups and the atoms that hold them, with the vacuum along +z. The slab is periodic in its plane, so two bonded atoms may be printed a cell apart. The minima and saddles are r²SCAN+rVV10's.", "the surface before the step": "As4 6.21 6.21 16.71; As6 8.03 8.03 16.72; As10 7.19 4.40 15.28; As11 4.40 7.19 15.28; As12 9.84 7.07 15.28; As14 7.07 9.84 15.28", "the surface after the step": "As4 6.25 6.24 16.53; As6 8.38 8.38 16.97; As10 7.15 4.28 15.32; As11 4.31 7.18 15.30; As12 9.86 7.12 15.35; As14 7.11 9.87 15.36; C75 5.39 5.57 18.24; Br76 9.94 9.94 17.85; Br77 3.69 4.70 17.89; Br78 6.62 4.36 19.13; Br79 5.17 7.18 19.33"}, "run_times": ["relaxations with the learned potential PET-MAD and D3(BJ) (74 atoms): 29 s on 8 vCPUs (AMD EPYC).", "search for the step's paths with the learned potential PET-MAD and D3(BJ), 2 runs (79 atoms): 2,205 to 6,000 s each on 16 vCPUs (AMD EPYC, Intel Xeon).", "search for the lowest product with the learned potential PET-MAD and D3(BJ) (79 atoms): 261 s on 16 vCPUs (AMD EPYC).", "r²SCAN+rVV10 relaxation in VASP, with the learned potential PET-MAD choosing the steps, 6 runs (74 to 79 atoms): 685 to 2,628 s each on 32 vCPUs (AMD EPYC, Intel Xeon).", "r²SCAN+rVV10 single point in VASP, after a rough start in RPBE, 6 runs (74 to 79 atoms): 1,280 to 1,583 s each on 32 vCPUs (AMD EPYC, Intel Xeon).", "r²SCAN+rVV10 relaxation of a molecule in VASP, with the learned potential PET-MAD choosing the steps (5 atoms): 220 s on 8 vCPUs (Intel Xeon).", "r²SCAN+rVV10 single point of a molecule in VASP, after a rough start in RPBE (5 atoms): 391 s on 8 vCPUs (AMD EPYC).", "rev-vdW-DF2 single point of a molecule in VASP, after a rough start in RPBE (5 atoms): 588 s on 8 vCPUs (AMD EPYC).", "RPBE single point of a molecule in VASP, after a rough start in RPBE (5 atoms): 205 s on 8 vCPUs (AMD EPYC).", "HSE06-D3(BJ) single point of a molecule in VASP, after a rough start in RPBE (5 atoms): 40 s on 8 vCPUs (AMD EPYC).", "rev-vdW-DF2 single point in VASP, after a rough start in RPBE, 5 runs (74 to 79 atoms): 708 to 947 s each on 32 vCPUs (AMD EPYC, Intel Xeon).", "RPBE single point in VASP, after a rough start in RPBE, 5 runs (74 to 79 atoms): 589 to 1,029 s each on 32 vCPUs (AMD EPYC, Intel Xeon).", "HSE06-D3(BJ) single point in VASP, after a rough start in RPBE, 5 runs (74 to 79 atoms): 7,989 to 14,555 s each on 32 vCPUs (AMD EPYC, Intel Xeon).", "r²SCAN+rVV10 force constants by finite differences in VASP, 5 runs (74 to 79 atoms): 8,202 to 31,192 s each on 32 vCPUs (AMD EPYC).", "r²SCAN+rVV10 force constants by finite differences in VASP (5 atoms): 881 s on 8 vCPUs (AMD EPYC).", "r²SCAN+rVV10 search for saddles and their ends in VASP, with the learned potential PET-MAD choosing the steps (79 atoms): 83,634 s on 32 vCPUs (AMD EPYC)."]}